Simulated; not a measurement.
{"material": "amorphous Ga₂O₃", "defect": "Au in place of Ga", "method": "These results are calculated by density functional theory, in the hybrid HSE06 unless a key names another functional. The film is modelled by 6 periodic cells, with no surface, which were chosen from 8 for a low energy and a wide gap. First the learned potential PET-MAD-S 1.6 quenched them from the melt at about 50 K/ps, with springs to keep hot anions from pairing. r²SCAN then aged each by keeping whichever of over 100 local disturbances lowered it, and r²SCAN+rVV10 relaxed it to zero stress. Plain r²SCAN then relaxed its atoms once more. Each site is a random Ga atom of a cell. The film only relaxes about the defect, and isn't melted or annealed with it, so an impurity that was there during growth may be bonded otherwise. Our plane-wave PAW DFT code relaxed each charge at fixed volume and spin, first in r²SCAN (500 eV) from distorted starts and from the neighbouring charges' structures, and then in HSE06 (450 eV) from the best of those, at the k-point (¼, ¼, ¼), with Γ too for the band edges. Spin–orbit coupling and zero-point motion are left out. Charged cells have Kumagai and Oba's correction, and vertical levels that of Gake et al., both in our own code, with the film's dielectric constants from perturbation theory in r²SCAN, at Γ in one to three of its cells.", "known_error": "In our tests, mostly on vacancies, H and main-group guests in oxides and nitrides, a site's thermodynamic level in HSE06 moved by 0.05 eV in VASP at the same structures (root mean square), by 0.2 in a cell four times as large, and by 0.2 with 60% more starts, which moved a mean of six sites by 0.1. Most hardly moved, and a few by 1 eV or more. Those starts moved HSE06's vertical levels by 0.4 eV, and formation energies in both HSE06 and r²SCAN by 0.2, apart from two sites in Si₃N₄. Where we compared them, HSE06's gaps of such cells lay from about 1.5 eV under measured ones (SiO₂ and AlN) to about 1 over (Nb₂O₅), so whether a level near an edge is in a real film's gap isn't settled.", "check_against_measurements": "In HSE06, eleven vertical levels in amorphous oxides were 0.9 eV from measured absorption, photoemission and detrapping energies (root mean square), which misses our bar of 0.6, though an absorption also has the attraction that these leave out. The error in a change was 1.2 eV, against 2.1 for predicting none. HSE06's thermodynamic levels in two silicate glasses failed against redox potentials in melts: under 80% of pairs were in order, and changes were worse than predicting none. A melt compensates each charge and these cells don't, and the errors follow the defect's charge, by about 1 eV for each unit.", "definitions": "A level is the Fermi level at which two relaxed charges are equal in energy, whatever barrier lies between them. A vertical level keeps the atoms of its first charge, and has no attraction between electron and hole. Each method's edges are its own highest filled and lowest empty levels of the same cell with nothing added. They can be tail states, and they and the film's own traps can lie on the miscoordinated atoms that a fast quench leaves. U is the level at which a charge gains an electron less that at which it loses one. It is given only at sites where every carrier is on or beside the defect, and the spin on the Au changes in both steps with no bond between anions made or broken, so its mean needn't be the difference of the mean levels. A carrier counts as spread if under about half of it lies in a sphere of 15 atoms' volume. So small a cell can't hold a shallow, hydrogen-like state. A state with no unpaired electron is spin-restricted. Each method has its own state of each charge, which is the lowest that it found, except that one with a spread carrier has to be 0.7 eV lower to count, and one with a carrier trapped elsewhere 0.5 eV. Charges that weren't tried can be lower, as the film itself can trap further carriers. A bond is any contact within 0.45 Å of the covalent radii's sum that no third atom bridges at over 80°. Formation energies have the Fermi level at the method's own valence edge, and exchange atoms with fcc Au and α-Ga. They leave out what the glass itself gained, where undoing the defect shows a gain. If the Au held all the change, its formal valence would be the charge plus 3. An atom's spin or share is that in its Voronoi cell.", "charges_tried": ["+1", "0", "−1", "−2"], "site": "5 of 6", "place_angstrom": [3.18, 7.29, 1.44], "bonds_of_the_Ga_that_was_there_in_r2scan": "O at 1.83, O at 1.88, O at 1.93, O at 1.94, O at 2.04 Å", "the_host_cells_atoms_by_number_of_bonds_in_r2scan": {"Ga": {"4": 17, "5": 22, "6": 3}, "O": {"2": 1, "3": 54, "4": 8}}, "structure_before_relaxing_made_from_the_r2scan_host": {"lattice_angstrom": [[10.882, 0.037, -0.084], [0.038, 10.499, -0.013], [-0.081, -0.012, 10.532]], "positions_angstrom": {"Ga1": [6.39, 2.27, 8.42], "Ga2": [7.03, 3.82, 4.78], "Ga3": [2.25, 4.35, 4.91], "Ga4": [0.13, 8.71, 8.74], "Ga5": [3.5, 2.39, 10.21], "Ga6": [4.71, 9.32, 2.86], "Ga7": [4.74, 5.57, 3.38], "Ga8": [6.81, 8.85, 5.44], "Ga9": [7.49, 9.39, 2.06], "Ga10": [9.65, 9.71, 4.56], "Ga11": [5.75, 0.45, 0.28], "Ga12": [3.3, 2.16, 6.96], "Ga13": [8.71, 1.4, 6.09], "Ga14": [9.72, 4.22, 1.78], "Ga15": [6.18, 3.78, 1.15], "Ga16": [8.01, 6.52, 3.33], "Ga17": [10.08, 4.19, 5.67], "Ga18": [5.25, 7.58, 8.38], "Ga19": [0.63, 6.13, 3.08], "Ga20": [3.73, 9.44, 6.24], "Ga21": [4.33, 2.37, 3.46], "Ga22": [5.77, 1.2, 5.47], "Ga23": [9.52, 2.74, 8.77], "Ga24": [3.07, 5.84, 9.56], "Ga25": [6.02, 7.25, 0.77], "Ga26": [4.87, 4.76, 6.8], "Ga27": [2.9, 10.19, 8.76], "Ga28": [0.58, 1.2, -0.06], "Ga29": [8.49, 0.08, 9.2], "Ga30": [8.65, 1.69, 1.49], "Ga31": [2.4, 0.4, 1.94], "Ga32": [0.32, 1.85, 3.88], "Ga33": [8.45, 7.88, 9.49], "Ga34": [7.88, 5.08, 9.71], "Ga35": [0.38, 5.89, -0.16], "Ga36": [10.35, 8.97, 1.28], "Ga37": [7.83, 6.4, 6.58], "Ga38": [0.29, 7.05, 6.09], "Ga39": [1.63, 9.01, 3.83], "Ga40": [1.24, 3.59, 8.26], "Ga41": [2.48, 4.13, 1.76], "O42": [3.3, 8.77, 4.62], "O43": [4.2, 0.75, 2.54], "O44": [6.68, 0.57, 9.2], "O45": [1.09, 10.23, 9.18], "O46": [3.31, 4.25, 0.1], "O47": [1.93, 6.86, 0.17], "O48": [5.47, 10.03, 6.07], "O49": [6.59, 7.87, 9.62], "O50": [7.78, 3.4, 8.97], "O51": [6.71, 4.86, 6.34], "O52": [6.95, 1.89, 6.66], "O53": [4.81, 3.92, 2.36], "O54": [4.06, 1.87, 5.28], "O55": [8.02, 7.46, 4.92], "O56": [10.19, 2.4, 2.28], "O57": [9.59, 5.05, 0.06], "O58": [0.23, 2.86, 9.76], "O59": [0.67, 10.34, 1.18], "O60": [6.36, 7.61, 6.83], "O61": [7.96, 3.42, 1.56], "O62": [9.43, 1.32, -0.16], "O63": [10.18, 0.94, 4.99], "O64": [4.86, 3.08, 7.71], "O65": [0.5, 3.53, 4.64], "O66": [2.97, 9.03, 2.12], "O67": [3.84, 8.72, 7.99], "O68": [7.64, 7.46, 1.82], "O69": [0.21, 8.63, 5.06], "O70": [11.5, 7.93, 2.47], "O71": [10.33, 7.66, 10.18], "O72": [4.34, 5.92, 8.11], "O73": [3.88, 0.43, 10.1], "O74": [8.68, 3.15, 5.12], "O75": [9.2, 9.07, 8.25], "O76": [1.01, 7.71, 7.57], "O77": [4.12, 4.98, 5.07], "O78": [0.69, 4.83, 1.65], "O79": [2.37, 3.75, 6.66], "O80": [9.24, 1.18, 7.84], "O81": [6.21, 2.33, 4.04], "O82": [9.22, -0.9, 2.78], "O83": [6.7, 5.23, 3.6], "O84": [2.81, 5.82, 2.65], "O85": [6.5, 5.37, 0.25], "O86": [10.45, 3.56, 7.34], "O87": [1.27, 6.02, 4.84], "O88": [5.7, 9.27, 1.15], "O89": [4.94, 7.18, 2.47], "O90": [2.6, 3.2, 3.38], "O91": [2.5, 2.25, 8.68], "O92": [1.51, 0.41, 3.61], "O93": [8.66, 9.34, 0.27], "O94": [6.35, 9.35, 3.68], "O95": [9.68, 5.94, 6.08], "O96": [2.8, 0.35, 7.02], "O97": [7.14, 0.73, 1.64], "O98": [4.34, 7.11, -0.1], "O99": [8.36, 6.29, 8.43], "O100": [9.62, 5.59, 3.08], "O101": [5.41, 2.44, 10.53], "O102": [2.17, 1.97, 0.94], "O103": [1.34, 5.28, 8.9], "O104": [8.18, 10.11, 5.59], "Au105": [3.18, 7.29, 1.44]}}, "gap_in_hse06_ev": 3.75, "gap_in_r2scan_ev": 2.52, "levels": [{"charges": "+1/0", "above_valence_edge_in_hse06_ev": 1.31, "below_conduction_edge_in_hse06_ev": 2.44, "above_valence_edge_in_r2scan_ev": 0.48, "notes_on_hse06": ["Here a carrier lies mainly on the film's atoms beyond the defect's first neighbours at charge +1, in a trap that the film has anyway or that the defect made."]}, {"charges": "0/−1", "above_valence_edge_in_hse06_ev": 2.86, "below_conduction_edge_in_hse06_ev": 0.89, "above_valence_edge_in_r2scan_ev": 2.05}, {"charges": "−1/−2", "above_valence_edge_in_hse06_ev": 2.9, "below_conduction_edge_in_hse06_ev": 0.86, "above_valence_edge_in_r2scan_ev": 1.96}], "vertical_levels": [{"from_charge": "0", "to_charge": "+1", "above_valence_edge_in_hse06_ev": 0.14, "below_conduction_edge_in_hse06_ev": 3.61}, {"from_charge": "0", "to_charge": "−1", "above_valence_edge_in_hse06_ev": 4.62, "below_conduction_edge_in_hse06_ev": -0.87, "notes_on_hse06": ["Here it lies within the conduction band."]}, {"from_charge": "−1", "to_charge": "0", "above_valence_edge_in_hse06_ev": 1.16, "below_conduction_edge_in_hse06_ev": 2.59}, {"from_charge": "−1", "to_charge": "−2", "above_valence_edge_in_hse06_ev": 4.31, "below_conduction_edge_in_hse06_ev": -0.55, "notes_on_hse06": ["Here it lies within the conduction band."]}, {"from_charge": "−2", "to_charge": "−1", "above_valence_edge_in_hse06_ev": 1.42, "below_conduction_edge_in_hse06_ev": 2.34}], "u_by_charge_in_hse06_ev": {"−1": 0.03}, "states_in_hse06": [{"charge": "+1", "unpaired_electrons": 1, "carriers": "some trapped elsewhere in the film", "lowest_of_the_charges_tried_at_fermi_levels": "below 1.31 eV", "formation_energy_in_r2scan_ev": 5.22, "correction_included_in_hse06_ev": 0.29, "bonds_of_the_added_Au": "O at 1.98, O at 1.99, O at 2.02, O at 2.02 Å", "atoms_with_most_spin": [{"atom": "O45", "spin": 0.87, "from_the_added_atom_angstrom": 4.2, "bonds": "Ga at 1.93, Ga at 2.02 Å"}], "unpaired_electrons_tried_in_either_method": [1, 3], "starts": {"HSE06": 3, "r²SCAN": 25}, "largest_force_ev_per_angstrom": 0.029, "relaxed_positions_of_atoms_that_moved_over_0.15_angstrom": {"Ga4": [0.24, 8.22, 8.67], "Ga6": [4.58, 8.89, 2.95], "Ga7": [5.0, 5.54, 3.48], "Ga9": [7.33, 9.35, 2.17], "Ga14": [9.5, 4.21, 1.84], "Ga18": [5.41, 7.58, 8.28], "Ga19": [0.62, 6.16, 2.84], "Ga20": [3.86, 9.47, 6.43], "Ga24": [3.37, 5.59, 9.47], "Ga25": [5.82, 7.25, 0.8], "Ga27": [2.79, 9.97, 8.96], "Ga28": [0.48, 1.57, 0.14], "Ga31": [2.45, 0.59, 1.99], "Ga34": [7.61, 5.08, 9.63], "Ga35": [0.09, 5.32, -0.3], "Ga36": [10.34, 9.25, 1.31], "Ga38": [0.32, 7.1, 5.78], "Ga39": [1.87, 9.4, 4.07], "Ga40": [1.26, 3.76, 8.19], "O42": [3.41, 8.78, 4.83], "O43": [4.23, 1.1, 2.27], "O45": [1.03, 10.92, 9.21], "O46": [3.47, 4.19, 0.12], "O47": [1.76, 8.71, -0.72], "O48": [5.55, 10.11, 6.17], "O57": [9.21, 4.97, 0.15], "O58": [0.09, 3.25, 9.81], "O59": [0.68, 10.57, 1.25], "O61": [7.77, 3.35, 1.69], "O66": [2.84, 9.28, 2.43], "O67": [3.98, 8.67, 8.08], "O69": [0.26, 8.59, 4.58], "O70": [11.4, 7.77, 1.72], "O71": [10.31, 7.05, 9.73], "O72": [4.6, 5.83, 8.11], "O75": [9.35, 8.99, 8.24], "O76": [1.09, 7.87, 7.16], "O78": [0.56, 4.73, 1.49], "O83": [6.86, 5.23, 3.63], "O84": [2.51, 6.08, 2.2], "O85": [6.27, 5.36, 0.22], "O86": [10.44, 3.71, 7.38], "O87": [1.3, 6.06, 4.6], "O88": [5.54, 9.18, 1.2], "O90": [2.62, 3.45, 3.35], "O91": [2.43, 2.42, 8.68], "O92": [1.6, 0.72, 3.7], "O93": [8.9, 9.24, 0.15], "O96": [2.82, 0.3, 7.23], "O98": [3.98, 7.07, -0.08], "O99": [8.16, 6.23, 8.33], "O102": [2.09, 2.2, 0.97], "O103": [1.54, 5.39, 9.05], "Au105": [2.24, 7.46, 0.79]}}, {"charge": "0", "unpaired_electrons": 0, "carriers": "on or beside the defect", "lowest_of_the_charges_tried_at_fermi_levels": "above 1.31 eV and below 2.86 eV", "formation_energy_in_r2scan_ev": 5.7, "bonds_of_the_added_Au": "O at 1.95, O at 1.98, O at 2.03, O at 2.04, Ga at 3.02 Å", "unpaired_electrons_tried_in_either_method": [0, 2], "starts": {"HSE06": 3, "r²SCAN": 19}, "largest_force_ev_per_angstrom": 0.022, "relaxed_positions_of_atoms_that_moved_over_0.15_angstrom": {"Ga6": [4.65, 8.93, 2.92], "Ga7": [4.94, 5.53, 3.45], "Ga11": [5.63, 0.44, 0.41], "Ga18": [5.41, 7.58, 8.27], "Ga20": [3.89, 9.48, 6.44], "Ga24": [3.34, 5.58, 9.48], "Ga25": [5.86, 7.23, 0.81], "Ga27": [2.77, 9.94, 8.98], "Ga31": [2.45, 0.56, 1.96], "Ga34": [7.68, 5.1, 9.62], "Ga35": [0.16, 5.67, -0.26], "Ga36": [10.36, 9.13, 1.28], "Ga38": [0.34, 7.14, 5.93], "Ga39": [1.9, 9.38, 4.08], "O42": [3.43, 8.77, 4.86], "O43": [4.25, 1.06, 2.27], "O45": [0.88, 10.54, 9.0], "O47": [1.96, 8.59, -0.56], "O57": [9.37, 4.98, 0.01], "O59": [0.67, 10.49, 1.24], "O66": [2.89, 9.27, 2.45], "O67": [3.98, 8.67, 8.08], "O69": [0.31, 8.6, 4.67], "O70": [11.5, 7.74, 1.85], "O71": [10.34, 7.4, 9.91], "O72": [4.56, 5.85, 8.11], "O76": [0.99, 7.96, 7.33], "O78": [0.59, 4.8, 1.44], "O84": [2.57, 5.97, 2.37], "O85": [6.34, 5.36, 0.21], "O86": [10.43, 3.76, 7.42], "O89": [5.01, 7.1, 2.58], "O90": [2.62, 3.39, 3.37], "O91": [2.49, 2.41, 8.7], "O92": [1.61, 0.7, 3.68], "O96": [2.91, 0.32, 7.24], "O98": [4.05, 6.98, -0.02], "O102": [2.09, 2.11, 0.94], "O103": [1.5, 5.38, 9.08], "Au105": [2.35, 7.38, 0.92]}}, {"charge": "−1", "unpaired_electrons": 1, "carriers": "on or beside the defect", "lowest_of_the_charges_tried_at_fermi_levels": "above 2.86 eV and below 2.90 eV", "formation_energy_in_r2scan_ev": 7.75, "correction_included_in_hse06_ev": -0.07, "bonds_of_the_added_Au": "O at 1.91, O at 1.99, O at 2.25 Å", "atoms_with_most_spin": [{"atom": "Au105", "spin": 0.5}, {"atom": "O98", "spin": 0.23, "from_the_added_atom_angstrom": 2.3, "bonds": "Ga at 1.91, Ga at 1.98, Ga at 2.12, Au at 2.25 Å"}], "other_minima": [{"uncorrected_energy_over_this_in_hse06_ev": 0.1, "unpaired_electrons": 1}], "unpaired_electrons_tried_in_either_method": [1], "starts": {"HSE06": 2, "r²SCAN": 20}, "largest_force_ev_per_angstrom": 0.04, "relaxed_positions_of_atoms_that_moved_over_0.15_angstrom": {"Ga3": [2.29, 4.4, 4.74], "Ga6": [4.74, 8.88, 2.98], "Ga11": [5.61, 0.53, 0.52], "Ga12": [3.32, 2.11, 6.82], "Ga19": [0.79, 6.16, 3.05], "Ga24": [3.1, 5.73, 9.46], "Ga31": [2.54, 0.68, 2.05], "Ga35": [0.38, 5.79, -0.31], "Ga40": [1.22, 3.44, 8.1], "O43": [4.39, 1.1, 2.15], "O47": [1.88, 6.9, -0.41], "O54": [4.1, 1.72, 5.16], "O58": [0.24, 2.74, 9.63], "O65": [0.48, 3.64, 4.47], "O66": [3.07, 9.37, 2.33], "O70": [11.65, 7.98, 2.43], "O78": [0.75, 4.94, 1.51], "O79": [2.29, 3.6, 6.46], "O84": [2.71, 5.54, 2.98], "O86": [10.41, 3.45, 7.23], "O90": [2.62, 3.02, 3.3], "O98": [4.34, 7.14, -0.27], "O103": [1.35, 5.08, 8.81], "Au105": [2.64, 8.09, 0.86]}}, {"charge": "−2", "unpaired_electrons": 0, "carriers": "on or beside the defect", "lowest_of_the_charges_tried_at_fermi_levels": "above 2.90 eV", "formation_energy_in_r2scan_ev": 9.71, "correction_included_in_hse06_ev": 0.26, "bonds_of_the_added_Au": "O at 2.02, O at 2.12, Ga at 2.61, Ga at 2.72 Å", "other_minima": [{"uncorrected_energy_over_this_in_hse06_ev": 0.11, "unpaired_electrons": 0}], "unpaired_electrons_tried_in_either_method": [0, 2], "starts": {"HSE06": 2, "r²SCAN": 17}, "largest_force_ev_per_angstrom": 0.021, "relaxed_positions_of_atoms_that_moved_over_0.15_angstrom": {"Ga4": [0.39, 8.71, 8.9], "Ga6": [4.73, 8.99, 2.69], "Ga24": [3.33, 5.73, 9.54], "Ga27": [2.87, 9.9, 8.99], "Ga33": [8.61, 7.86, 9.49], "O42": [3.1, 8.55, 4.9], "O43": [4.25, 0.95, 2.37], "O45": [0.99, 10.53, 9.01], "O47": [2.09, 8.48, -0.61], "O48": [5.4, 10.02, 5.91], "O49": [6.78, 7.79, 9.61], "O66": [2.95, 9.18, 2.36], "O67": [4.02, 8.73, 7.99], "O70": [11.39, 8.0, 2.57], "O71": [10.38, 7.56, 10.31], "O72": [4.38, 5.83, 7.97], "O75": [9.39, 9.09, 8.36], "O84": [2.72, 5.85, 2.52], "O86": [10.47, 3.72, 7.42], "O89": [5.06, 7.11, 2.42], "O91": [2.52, 2.42, 8.72], "O96": [2.88, 0.32, 7.22], "O98": [4.56, 7.06, -0.43], "O103": [1.49, 5.38, 9.12], "Au105": [2.43, 7.22, 0.93]}}]}